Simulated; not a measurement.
{"formula": "RbPaGeO5", "space_group": "C2/c", "property": "refractive index and optical absorption", "method": {"name": "r²SCAN by independent particles, moved to HSE06's gap, without excitons, local fields, phonons or spin–orbit coupling", "program": "dft", "known_error": "In our tests on 54 crystals with direct gaps over 1.2 eV, it missed the refractive index measured below the gap by 3% on average, while Abbe numbers were about a quarter too high, and absorption near the edge was often only half the measured."}, "notes": ["If p, d or f levels of Pa form a band edge, spin–orbit coupling mixes them, which can brighten a weak or forbidden transition, though not one that parity forbids. r²SCAN misplaces the f levels of Pa, so the transitions from or to them are unreliable.", "The onsets share the error of HSE06's gap. In our three tests on gaps that end in an empty f level, HSE06 without spin–orbit coupling lay 0 to 1.1 eV above the measured optical gap.", "Coordinates of k are in the reciprocal axes of the conventional cell.", "The remaining notes are on the crystal's structure and ground state.", "Few compounds of Pa have been made, so a missing competing phase is likelier than usual.", "Where empty 5f levels set the gap, that in r²SCAN can be far narrower than a hybrid functional's, and we haven't tested it against measurement.", "With spin–orbit coupling a gap in r²SCAN is usually too narrow, so it needn't be nearer the real one than the gap without."], "caution": "Some of these results are doubtful; see the notes after them.", "structure": {"cell": {"a": 7.477, "b": 9.88, "c": 8.087, "beta": 115.4}, "sites": [["Rb", "4e", 0, 0.3344, 0.25], ["Pa", "4a", 0, 0, 0], ["Ge", "4e", 0, 0.6886, 0.25], ["O", "4e", 0, 0.0604, 0.25], ["O", "8f", 0.0805, 0.2062, 0.6181], ["O", "8f", 0.1945, 0.4189, 0.8908]], "relaxed_in": "r²SCAN", "starting_structure": "a calculated one from the Alexandria database"}, "values": {"refractive_index_at_long_wavelengths": 1.79, "electronic_permittivity": 3.2, "refractive_index_at_589_nm": 1.82, "refractive_index_at_589_nm_by_polarisation": {"at 14° from a": 1.79, "along b": 1.82, "at 11° from c": 1.85}, "birefringence_at_long_wavelengths": 0.056, "birefringence_at_589_nm": 0.059, "abbe_number": 42, "onset_of_direct_absorption_at_1_per_μm_eV": 5.59, "onset_above_band_gap_eV": 0.37, "onset_of_direct_absorption_at_10_per_μm_eV": 5.9, "direct_absorption_at_589_nm_per_μm": 0, "efficiency_of_an_ideal_solar_cell_0.5_μm_thick_by_direct_absorption_percent": 0.0}, "ground_state": {"method": "r²SCAN", "program": "dft", "energy_above_hull_meV_per_atom": 17, "magnetic_order": "none"}, "notes_on_the_results": {"notes": ["Every transition is moved up by 1.62 eV, which makes the least direct gap 5.22 eV, as in HSE06. That is also its band gap.", "The transition across r²SCAN's least direct gap, at the zone-boundary point k = (0.5, 0.5, 0), is forbidden or nearly so: its Kane energy 2|p|²/m is under 0.01 eV. No transition at that point up to 3.0 eV higher has a mean Kane energy of 1 eV.", "Direct absorption that is under 1 per μm, but can still matter in a thick piece, begins at the least direct gap of 5.22 eV.", "The polarisations' onsets lie close together: their spread, from where one reaches 1 per μm to where all do, is 0.06 eV.", "Up to 12 eV, the mean ε₂, smoothed by 0.1 eV, has a peak of 3.8 at 9.2 eV.", "Spin–orbit coupling, which is left out, narrows the least direct gap by 0.35 eV, and may move the onsets by as much."]}, "run_times": {"this_property": ["HSE06 single point with band energies (16 atoms, 3×3×3 k-mesh, bands at 8 k-points): 95 s on 16 vCPUs (Intel Xeon).", "r²SCAN single point with independent-particle optics (16 atoms, 63 k-points, 145 bands, k·p interpolation between the k-points): 99 s on 4 vCPUs (Intel Xeon).", "r²SCAN single point with independent-particle optics (16 atoms, 63 k-points, 1 k-point for the optics, 55 empty bands): 39 s on 4 vCPUs (Intel Xeon).", "Together these used 35 vCPU-minutes."]}}